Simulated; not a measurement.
{"formula": "YRh3O6", "space_group": "Cmmm", "property": "surface energy and work function", "of": {"face": "(1 1 0)", "terminations": ["1.5 O (out of 2 O), with YRh at 0.92 Å beneath it as cut", "0.5 O (out of 2 O), with O at 1.53 Å, 2 Rh at 1.94 Å, O at 2.35 Å, 2 O at 3.91 Å and YRh at 4.84 Å beneath it as cut"]}, "method": {"name": "r²SCAN on a slab", "program": "dft", "known_error": "In our r²SCAN tests on four faces of Fe and Ni, work functions were 0.25 to 1.0 eV too low, and Fe's mean surface energy matched measurement; other magnets' are untested."}, "notes": ["The slab was started in the crystal's magnetic order, and no other was tried at the face.", "The surface stress is rough: in our test on one face of a metal, it went from 0.8 to 1.9 N/m with the mesh and the thickness.", "The moments are sizes, for each element's outermost atoms, however deep those lie. Each is within a sphere whose radius is about 0.4 of its atom's shortest bond, so a change in that bond at the face changes the value by that alone.", "The cut shares one plane's atoms unevenly between the two sides, and a face that ends in a whole plane can have very different values.", "The cut breaks 12.5 Rh–O (1.95 to 2.05 Å) and 7.5 Y–O (2.50 Å) bonds per nm², for the two new faces together.", "The slab's two sides differ, so its energy and stress are their means, and any pair of numbers is in the order of the terminations.", "The slab is bare and stoichiometric. A learned potential (PET-OMat) chose its cut and starting positions, from which r²SCAN relaxed it, with its middle held. A reconstruction may have been missed, and no other thickness was tried.", "The remaining notes are on the crystal's structure and ground state.", "Without a U, r²SCAN can turn an insulating oxide or halide with moments into a metal.", "r²SCAN can give a metal moments that are too large, or that the real one lacks, and can choose the wrong order."], "caution": "Some of these results are doubtful; see the notes after them.", "structure": {"cell": {"a": 7.114, "b": 10.032, "c": 3.256}, "sites": [["Y", "2a", 0, 0, 0], ["Rh", "2b", 0.5, 0, 0], ["Rh", "4f", 0.25, 0.25, 0.5], ["O", "4j", 0, 0.1547, 0.5], ["O", "8p", 0.2021, 0.3685, 0]], "relaxed_in": "r²SCAN", "starting_structure": "a calculated one from the Alexandria database", "slab": {"atoms": 80, "thickness_A": 11.6, "surface_cell": {"a": 6.15, "b": 13.02, "gamma": 90.0}}}, "values": {"mean_surface_energy_J_per_m2": 1.6, "work_function_eV": [5.42, 4.99], "mean_tensile_surface_stress_averaged_over_directions_N_per_m": -0.3, "outer_atoms_move_out_from_slab_middle_A": [{"O": {"least": -0.27, "greatest": 0.07}}, {"O": -0.94}], "moment_within_spheres_of_topmost_atoms_μB": [{"Rh": {"least": 0.28, "greatest": 0.72}}, {"Rh": {"least": 0, "greatest": 0.52}}], "their_moment_within_spheres_in_the_crystal_μB": [{"Rh": 0.04}, {"Rh": {"least": 0, "greatest": 0.7}}]}, "ground_state": {"method": "r²SCAN", "program": "dft", "energy_above_hull_meV_per_atom": 40, "magnetic_order": "antiferromagnetic"}, "notes_on_the_results": {"notes": ["Relaxing forms new Rh–O bonds of 1.87 Å in place of severed ones.", "It moves O atoms by up to 1.9 Å, so the values are of a face that has rearranged, and may no longer end as it was cut.", "Another cut of this face gives 1.52 J/m², as the mean of its two sides.", "The remaining notes are on the crystal's structure and ground state.", "A non-collinear magnetic order, of which none was calculated, is likely to be lower.", "In its magnetic order, a distortion shifts atoms by up to 0.03 Å, which is averaged out in the structure that is given.", "The ground state leaves out spin–orbit coupling, which is strong on Rh, and can change or remove the moments, and with them the order and any gap."]}, "run_times": {"this_property": ["The learned potential PET-OMat, first guess at the structure, which DFT may not use (40 atoms): 12 s on 4 vCPUs (AMD EPYC).", "The learned potential PET-OMat, screening and relaxations of candidate slabs, 5 runs: from 6 s (at most 96 atoms) to 5.8 min (at most 142 atoms, 3 faces) on 16 vCPUs (AMD EPYC), summing to 18 min.", "r²SCAN relaxation in a fixed cell, 5 runs (spin-polarised, cell with vacuum): from 1.8 min (40 atoms, 36 k-points, 5 steps) to 16 min (80 atoms, 18 k-points, 7 steps) on 16 vCPUs (Intel Xeon), summing to 37 min.", "r²SCAN single point, 8 runs (spin-polarised): from 90 s (40 atoms, 81 k-points, cell with vacuum) to 22 min (120 atoms, 30 k-points, cell with vacuum) on 16 vCPUs, summing to 56 min.", "Together these used 30 vCPU-hours.", "These runs were for 5 cuts of its faces together."]}}